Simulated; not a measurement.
{"formula": "Mg(H2SO4)2(HSO4)2", "space_group": "P2_1/c", "property": "effective masses", "method": {"name": "r²SCAN+rVV10 without spin–orbit coupling or phonons, as the bare bands' conductivity masses, averaged over each edge's carriers at 300 K", "program": "The DFT code and BoltzTraP2 26.3.1", "known_error": "We have no test on bands as narrow as its holes', whose masses depend strongly on the functional, and whose real carriers often hop as small polarons, while in our tests the electrons' masses of 12 semiconductors were 8% off HSE06's."}, "notes": ["A carrier's mass is the harmonic mean over directions.", "The distance to the next band is the least at one k-point, among the states within 0.1 eV of the edge.", "Values are capped at 50 mₑ. A heavier mass is only rough, and the interpolation's noise can make it far too light.", "The remaining notes are on the crystal's structure and ground state.", "The gap in r²SCAN+rVV10 is typically 20 to 30% too narrow, by our tests."], "structure": {"cell": {"a": 5.054, "b": 15.199, "c": 7.693, "beta": 104.6}, "sites": [["Mg", "2a", 0, 0, 0], ["H", "4e", 0.1727, 0.2316, 0.7982], ["H", "4e", 0.2797, 0.5246, 0.09], ["H", "4e", 0.4403, 0.7385, 0.8597], ["S", "4e", 0.1344, 0.6664, 0.2485], ["S", "4e", 0.4195, 0.085, 0.7593], ["O", "4e", 0.0219, 0.1075, 0.1697], ["O", "4e", 0.0531, 0.2354, 0.3649], ["O", "4e", 0.2891, 0.6286, 0.1337], ["O", "4e", 0.2881, 0.0578, 0.8976], ["O", "4e", 0.2742, 0.0412, 0.5786], ["O", "4e", 0.2922, 0.5623, 0.6989], ["O", "4e", 0.3228, 0.7167, 0.4044], ["O", "4e", 0.3745, 0.1794, 0.7185]], "relaxed_in": "r²SCAN+rVV10", "starting_structure": "a measured one from the Crystallography Open Database"}, "values": {"electron_mass_mₑ": 0.55, "electron_masses_by_direction_mₑ": {"along b": 0.54, "at 11° from [10−1]": 0.55, "at 13° from [101]": 0.57}, "electron_density_of_states_mass_mₑ": 0.55, "effective_density_of_conduction_states_at_300_K_per_cm3": 1e+19, "conduction_bottom_at": "Γ", "distance_to_the_next_conduction_band_eV": 0.53, "hole_mass_mₑ": 13, "hole_masses_by_direction_mₑ": {"along a": 5.6, "along b": 22, "normal to the ab plane": "over 50"}, "hole_density_of_states_mass_mₑ": 13, "effective_density_of_valence_states_at_300_K_per_cm3": 1.2e+21, "valence_top_at": "Γ", "distance_to_the_next_valence_band_eV": 0.0}, "ground_state": {"method": "r²SCAN+rVV10", "program": "dft", "energy_above_hull_meV_per_atom": 0, "magnetic_order": "none"}, "notes_on_the_results": {"notes": ["Holes, whose edge lies at Γ: 5.58 mₑ along a, 21.5 along b and 78 normal to the ab plane, with a harmonic mean of 12.6. Their density-of-states mass, with all bands and valleys, is 13.3 mₑ. At the edge's own wavevector, the next band lies 0.04 eV lower. Among the states within 0.1 eV of the edge, that vertical distance falls to zero."]}, "run_times": {"this_property": ["r²SCAN+rVV10 single point with band energies, 6 runs (54 atoms, 20 k-points): from 12 s (bands at 39 k-points) to 82 s (bands at 320 k-points) on 16 vCPUs (AMD EPYC), summing to 5.3 min.", "BoltzTraP2, band interpolation and Boltzmann transport (54 atoms, 14 bands, 442 irreducible k-points): 16 s on 4 vCPUs (Intel Xeon).", "Together these used 87 vCPU-minutes."]}}